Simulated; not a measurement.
{"formula": "Y2AuZn3Ga4", "space_group": "P-4m2", "property": "electric field gradients and quadrupole couplings", "method": {"name": "r²SCAN", "program": "dft", "known_error": "These runs use's own PAW data, which differ from the ground state's."}, "notes": ["The gradients are for atoms at rest. Vzz is the tensor's principal value of largest size. A coupling is the size of eQVzz/h, for the isotope's tabulated quadrupole moment Q (Stone, IAEA, INDC(NDS)-0833, 2021). A site's number counts its element's sites in the structure's order.", "Spin–orbit coupling is left out, which can move the gradients at and beside Au. In our tests it moved some heavy elements' by next to nothing, and Bi's in Bi₂Se₃ by over half."], "values": {"sites": {"Y": {"Vzz_1e21_V_per_m2": 3.44, "asymmetry": 0.14}, "Au": {"Vzz_1e21_V_per_m2": -10.2, "asymmetry": 0.0, "Vzz_axis": "along c", "isotope": "197Au", "quadrupole_coupling_size_MHz": 135, "highest_NQR_line_MHz": 67.4}, "Zn1": {"Vzz_1e21_V_per_m2": -2.02, "asymmetry": 0.0, "isotope": "67Zn", "quadrupole_coupling_size_MHz": 5.95, "highest_NQR_line_MHz": 1.78}, "Zn2": {"Vzz_1e21_V_per_m2": -0.97, "asymmetry": 0.06, "isotope": "67Zn", "quadrupole_coupling_size_MHz": 2.85, "highest_NQR_line_MHz": 0.854}, "Ga1": {"Vzz_1e21_V_per_m2": -6.24, "asymmetry": 0.0, "isotope": "69Ga", "quadrupole_coupling_size_MHz": 25.8, "highest_NQR_line_MHz": 12.9}, "Ga2": {"Vzz_1e21_V_per_m2": -5.76, "asymmetry": 0.0, "isotope": "69Ga", "quadrupole_coupling_size_MHz": 23.8, "highest_NQR_line_MHz": 11.9}, "Ga3": {"Vzz_1e21_V_per_m2": 0.72, "asymmetry": 0.65, "isotope": "69Ga", "quadrupole_coupling_size_MHz": 2.96, "highest_NQR_line_MHz": 1.58}}}, "structure": {"cell": {"a": 4.131, "c": 10.715}, "sites": [["Y", "2g", 0, 0.5, 0.2508], ["Au", "1a", 0, 0, 0], ["Zn", "1b", 0.5, 0.5, 0], ["Zn", "2g", 0, 0.5, 0.637], ["Ga", "1c", 0.5, 0.5, 0.5], ["Ga", "1d", 0, 0, 0.5], ["Ga", "2g", 0, 0.5, 0.8591]], "relaxed_in": "r²SCAN", "starting_structure": "a calculated one from the Alexandria database"}, "ground_state": {"method": "r²SCAN", "program": "dft", "energy_above_hull_meV_per_atom": 27, "magnetic_order": "none"}, "notes_on_the_results": {"notes": ["By Löwdin's projections in the DFT code, Au's d orbitals hold 9.59 electrons, and dxy + dx²−y² − (dxz + dyz)/2 − dz² is +0.04, with z along the axis of Vzz. These counts move charge from anions to cations, so they compare only between sites with like neighbours, and to about 0.03 electron. A positive imbalance makes Vzz more positive, but uneven p orbitals, which aren't counted, often outweigh it.", "The gradient at Au is less sure than the known error says. Those of linear gold(I) were 11 to 38% too small, and those of square-planar gold(III) up to 1.9 mm/s off, most of all where the measured one is near zero.", "At Y, Zn1, Zn2, Ga1, Ga2 and Ga3, a coarser mesh of k-points may change the gradient by up to a quarter, or by 0.04 × 10²¹ V/m² where it is small."]}, "run_times": {"this_property": ["r²SCAN single point with electric field gradients (10 atoms, 2,250 k-points): 2.8 min on 4 vCPUs (Intel Xeon).", "r²SCAN single point with electric field gradients on a coarser k-mesh as a check (10 atoms, 968 k-points): 87 s on 4 vCPUs (Intel Xeon).", "r²SCAN single point (10 atoms, 486 k-points): 42 s on 4 vCPUs (AMD EPYC).", "Together these used 20 vCPU-minutes."]}}